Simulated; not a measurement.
{"series": "Knocking Si, kicked with any ligands of its own, off Si(110), with one H on each top Si atom, along the normal, after a modification (added HF)", "what_changes": "the coverage, and with it the site", "about": "These values are gathered from the members' own records, and the series may have further members that aren't given here. A pair of members is compared in the methods that have both. The methods disagree on it if two put it in opposite orders, each by more than any stated margin, and it's otherwise too close to tell if one is within that margin. Signs are counted likewise. A percentage is null where the mean size is within the margin. Agreement between methods doesn't show that they're right.", "quantities": [{"quantity": "the least kick that takes it off, in eV", "methods_and_checks": ["Molecular dynamics in r²SCAN in VASP, on few k-points, with each threshold found to within 3%. Where surfaces are compared, each has one site, chosen for its few bonds to the host, and beside a foreign atom if any is. It needn't be the easiest site. A group's atoms all get the same velocity, and the threshold for a recoil of just one of them could be quite different. A sample was searched again in other functionals. Three thresholds in r²SCAN were checked against electron-beam damage. A threshold's largest part is the energy to free an atom, which was checked by 24 elements' cohesive energies, without zero-point or spin–orbit terms. In r²SCAN those are a mean of 0.36 eV (6%) off, and the differences between elements 0.51 eV (25%), of which 94% have the right sign. The three thresholds meet the marks that were set beforehand, but those differences miss theirs, of 20%, so a comparison between elemental solids is rough."], "members": [{"member": "none: SiH from atom 48, with 3 bonds to Si", "r²SCAN": 10.3}, {"member": "1 in the cell, or 0.8 per nm²: SiHF from atom 64, with 2 bonds to Si", "r²SCAN": 6.39}, {"member": "2 in the cell, or 1.6 per nm²: SiHF₂ from atom 74, with 1 bond to Si", "r²SCAN": 4.85}, {"member": "3 in the cell, or 2.4 per nm²: SiF₃ from atom 80, with 1 bond to Si", "r²SCAN": 5.17}, {"member": "4 in the cell, or 3.2 per nm²: SiF₃ from atom 39, with 1 bond to Si", "r²SCAN": 5.44}, {"member": "6 in the cell, or 4.8 per nm²: SiF₃ from atom 79, with 1 bond to Si", "note": "After a weaker kick it comes back while moving fast sideways, and might then bounce off.", "r²SCAN": 5.75}]}, {"quantity": "the frozen removal energy, in eV", "methods_and_checks": ["In VASP, on few k-points. The energy to take the kicked atoms far away with every atom frozen, theirs and the slab's, as single points on the r²SCAN structure. The slab and the free atoms are each neutral, and each the lowest that a few starting spins led to. The other methods start from r²SCAN's electronic states, and only rVV10 has long-range dispersion. Nothing relaxes, so it's more than a desorption energy. It can't be measured."], "members": [{"member": "none: SiH from atom 48, with 3 bonds to Si", "r²SCAN": 7.3, "r²SCAN+rVV10": 7.47, "PBEsol": 7.33, "RPBE": 6.56, "HSE06": 7.37}, {"member": "1 in the cell, or 0.8 per nm²: SiHF from atom 64, with 2 bonds to Si", "r²SCAN": 4.73, "r²SCAN+rVV10": 4.9, "PBEsol": 4.66, "RPBE": 4.04, "HSE06": 4.67}, {"member": "2 in the cell, or 1.6 per nm²: SiHF₂ from atom 74, with 1 bond to Si", "r²SCAN": 2.98, "r²SCAN+rVV10": 3.15, "PBEsol": 3.1, "RPBE": 2.59, "HSE06": 2.96}, {"member": "3 in the cell, or 2.4 per nm²: SiF₃ from atom 80, with 1 bond to Si", "r²SCAN": 3.1, "r²SCAN+rVV10": 3.28, "PBEsol": 3.2, "RPBE": 2.68, "HSE06": 3.08}, {"member": "4 in the cell, or 3.2 per nm²: SiF₃ from atom 39, with 1 bond to Si", "r²SCAN": 3.24, "r²SCAN+rVV10": 3.44, "PBEsol": 3.3, "RPBE": 2.82, "HSE06": 3.2}, {"member": "6 in the cell, or 4.8 per nm²: SiF₃ from atom 79, with 1 bond to Si", "r²SCAN": 3.16, "r²SCAN+rVV10": 3.39, "PBEsol": 3.21, "RPBE": 2.7, "HSE06": 3.1}], "agreement": {"margin": 0.1, "all methods": {"on_each_member's_sign": {"agree": 6, "disagree": 0}, "on_each_pair's_order": {"agree": 11, "disagree": 0, "too_close_to_tell": 4}}, "r²SCAN+rVV10 against r²SCAN": {"on_each_member's_sign": {"agree": 6, "disagree": 0}, "on_each_pair's_order": {"agree": 13, "disagree": 0, "too_close_to_tell": 2}, "mean_difference": 0.187, "mean_absolute_difference_as_percent_of_the_mean_size": 4.6, "mean_absolute_difference_in_changes_between_members_as_percent_of_their_mean_size": 1.5}, "PBEsol against r²SCAN": {"on_each_member's_sign": {"agree": 6, "disagree": 0}, "on_each_pair's_order": {"agree": 11, "disagree": 0, "too_close_to_tell": 4}, "mean_difference": 0.0483, "mean_absolute_difference_as_percent_of_the_mean_size": 1.8, "mean_absolute_difference_in_changes_between_members_as_percent_of_their_mean_size": 4.4}, "RPBE against r²SCAN": {"on_each_member's_sign": {"agree": 6, "disagree": 0}, "on_each_pair's_order": {"agree": 12, "disagree": 0, "too_close_to_tell": 3}, "mean_difference": -0.52, "mean_absolute_difference_as_percent_of_the_mean_size": 12.7, "mean_absolute_difference_in_changes_between_members_as_percent_of_their_mean_size": 9.8}, "HSE06 against r²SCAN": {"on_each_member's_sign": {"agree": 6, "disagree": 0}, "on_each_pair's_order": {"agree": 13, "disagree": 0, "too_close_to_tell": 2}, "mean_difference": -0.0217, "mean_absolute_difference_as_percent_of_the_mean_size": 1.1, "mean_absolute_difference_in_changes_between_members_as_percent_of_their_mean_size": 3.0}}}]}